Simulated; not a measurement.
{"formula": "LiZn2V3O8", "space_group": "C2/c", "property": "Bader charges", "method": {"name": "r²SCAN+U (U = 1 eV on V), with Bader's analysis of the density", "program": "our DFT code", "known_error": "In our tests on over 100 crystals, our DFT code's and VASP's mean charges of an element differed by 0.01 e in the median, and by about 0.3 e at most, in perchlorates, where our DFT code's match a calculation with all the electrons."}, "notes": ["Sites are numbered by element in the order of the structure's list, and are given only where an element's atoms differ by 0.05 e or more.", "A Bader charge is not an oxidation state: in a salt it's usually smaller, and in an alloy it also counts how the atoms share the space.", "Our own script averages the atoms' charges, and gives any maximum of the density on a bond between two like atoms of a non-metal or metalloid to those atoms.", "The remaining notes are on the crystal's structure and ground state.", "In our tests on oxides, the gap in r²SCAN with a U missed measured ones by 0.5 eV on average, and was about as often too wide as too narrow.", "r²SCAN+U can choose the wrong magnetic order, or give one to a crystal that really has none."], "caution": "The crystal's structure or ground state is in some doubt; see the notes after the results.", "structure": {"cell": {"a": 10.148, "b": 5.897, "c": 10.09, "beta": 108.67}, "sites": [["Li", "4e", 0, 0.7445, 0.25], ["Zn", "8f", 0.0686, 0.25, 0.4397], ["V", "4c", 0.25, 0.25, 0], ["V", "8f", 0.2496, 0.4916, 0.2476], ["O", "8f", 0.1353, 0.2444, 0.1355], ["O", "8f", 0.1399, 0.0176, 0.8697], ["O", "8f", 0.1409, 0.2561, 0.6415], ["O", "8f", 0.1435, 0.4859, 0.8711]], "relaxed_in": "r²SCAN+U (U = 1 eV on V)", "starting_structure": "a calculated one from the Materials Project"}, "values": {"mean_charges_e": {"Li": 0.9, "Zn": 1.36, "V": 2.12, "O": -1.25}, "charges_of_unlike_sites_e": {"V1": 1.98, "V2": 2.19}, "mean_basin_volumes_Å3": {"Li": 2.8, "Zn": 10.5, "V": 7.1, "O": 12.2}}, "ground_state": {"method": "r²SCAN+U", "program": "our DFT code", "energy_above_hull_meV_per_atom": 15, "magnetic_order": "antiferromagnetic", "kind_of_order_is_decided_in_this_method": false}, "notes_on_the_results": {"notes": ["The remaining notes are on the crystal's structure and ground state.", "The crystal's relaxation began in space group P1 with 28 atoms in the primitive cell, and ended within 0.03 Å of the higher symmetry of space group C2/c.", "The magnetic order is undecided, since the lowest states are too close to rank with confidence.", "The gap depends on the order: in r²SCAN+U and on the same k-points, another state, with a net moment of 4.0 μB per formula unit, has a gap that is 0.13 eV narrower.", "Against the structure on which the magnetic orders were first compared, the lowest one's relaxation shifts atoms by up to 0.11 Å."]}, "run_times": {"this_property": ["Our DFT code, r²SCAN+U single point with Bader charges (28 atoms, 168 k-points, spin-polarised): 4.2 min on 16 vCPUs (Intel Xeon)."]}}